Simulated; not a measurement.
{"series": "Fe adatoms at steps of Pd", "what_changes": "the step", "about": "These values are gathered from the members' own records, and the series may have further members that aren't given here. A pair of members is compared in the methods that have both. The methods disagree on it if two put it in opposite orders, each by more than any stated margin, and it's otherwise too close to tell if one is within that margin. Signs are counted likewise. A percentage is null where the mean size is within the margin. Agreement between methods doesn't show that they're right.", "quantities": [{"quantity": "barrier for hopping along the step's foot, in eV", "methods_and_checks": ["Plane-wave PAW in the DFT code. Sites and paths were searched on a learned potential that was corrected to each member's first method, and were converged in every semilocal one, while any hybrid's values are single points. The steps lie only four to six rows apart, and wider terraces weren't tried. That, the slab's thinness and its k-mesh can each move a small value by a large part of itself. A barrier for hopping is the highest saddle on the lowest route that was found from the adatom's lowest site to a copy of it, less that site's energy. Against 5 measured barriers along steps, r²SCAN+rVV10's median error is 35% (0.27 eV), and against 10 measured Ehrlich–Schwoebel barriers it is 0.15 eV (120% of their mean size), with 0.68 eV the worst. PBEsol's are 39% and 136%, and RPBE's 30% and 98%. Always guessing the median measured value would err by 18% and 0.05 eV (44%), so both miss our marks. It was noticed afterwards that one measured descent probably counts from a trap at the step's brink. Counted so, r²SCAN+rVV10's median error falls to 0.10 eV (85%), which still misses. Real steps have kinks, at which descent can be easier."], "members": [{"member": "a B step (with a triangular microfacet) of Pd(111)", "note": "Its own record lists a doubt, and the adatom is only metastable on the surface.", "PBEsol": 0.363, "r²SCAN+rVV10": 0.426, "RPBE": 0.318}, {"member": "a close-packed step of Pd(100)", "note": "Its own record lists a doubt.", "PBEsol": 0.748, "r²SCAN+rVV10": 0.722, "RPBE": 0.652}, {"member": "an A step (with a square microfacet) of Pd(111)", "note": "Its own record lists a doubt, and the adatom is only metastable on the surface.", "PBEsol": 0.652, "r²SCAN+rVV10": 0.586, "RPBE": 0.563}], "agreement": {"margin": 0.02, "all methods": {"on_each_member's_sign": {"agree": 3, "disagree": 0}, "on_each_pair's_order": {"agree": 3, "disagree": 0}}, "r²SCAN+rVV10 against PBEsol": {"on_each_member's_sign": {"agree": 3, "disagree": 0}, "on_each_pair's_order": {"agree": 3, "disagree": 0}, "mean_difference": -0.00967, "mean_absolute_difference_as_percent_of_the_mean_size": 8.8, "mean_absolute_difference_in_changes_between_members_as_percent_of_their_mean_size": 33.5}, "RPBE against PBEsol": {"on_each_member's_sign": {"agree": 3, "disagree": 0}, "on_each_pair's_order": {"agree": 3, "disagree": 0}, "mean_difference": -0.0767, "mean_absolute_difference_as_percent_of_the_mean_size": 13.0, "mean_absolute_difference_in_changes_between_members_as_percent_of_their_mean_size": 13.2}}}, {"quantity": "Ehrlich–Schwoebel barrier, by a hop, in eV", "methods_and_checks": ["Plane-wave PAW in the DFT code. Sites and paths were searched on a learned potential that was corrected to each member's first method, and were converged in every semilocal one, while any hybrid's values are single points. The steps lie only four to six rows apart, and wider terraces weren't tried. That, the slab's thinness and its k-mesh can each move a small value by a large part of itself. An Ehrlich–Schwoebel barrier is the descent's saddle less that of the terrace's hop. Against 5 measured barriers along steps, r²SCAN+rVV10's median error is 35% (0.27 eV), and against 10 measured Ehrlich–Schwoebel barriers it is 0.15 eV (120% of their mean size), with 0.68 eV the worst. PBEsol's are 39% and 136%, and RPBE's 30% and 98%. Always guessing the median measured value would err by 18% and 0.05 eV (44%), so both miss our marks. It was noticed afterwards that one measured descent probably counts from a trap at the step's brink. Counted so, r²SCAN+rVV10's median error falls to 0.10 eV (85%), which still misses. Real steps have kinks, at which descent can be easier."], "members": [{"member": "a B step (with a triangular microfacet) of Pd(111)", "note": "Its own record lists a doubt, and the adatom is only metastable on the surface.", "PBEsol": 0.714, "r²SCAN+rVV10": 0.753, "RPBE": 0.619}, {"member": "a close-packed step of Pd(100)", "note": "Its own record lists a doubt.", "PBEsol": 0.359, "r²SCAN+rVV10": 0.423, "RPBE": 0.316}, {"member": "an A step (with a square microfacet) of Pd(111)", "note": "Its own record lists a doubt, and the adatom is only metastable on the surface.", "PBEsol": 0.685, "r²SCAN+rVV10": 0.787, "RPBE": 0.631}], "agreement": {"margin": 0.02, "all methods": {"on_each_member's_sign": {"agree": 3, "disagree": 0}, "on_each_pair's_order": {"agree": 2, "disagree": 1}}, "r²SCAN+rVV10 against PBEsol": {"on_each_member's_sign": {"agree": 3, "disagree": 0}, "on_each_pair's_order": {"agree": 2, "disagree": 1}, "mean_difference": 0.0683, "mean_absolute_difference_as_percent_of_the_mean_size": 11.7, "mean_absolute_difference_in_changes_between_members_as_percent_of_their_mean_size": 17.7}, "RPBE against PBEsol": {"on_each_member's_sign": {"agree": 3, "disagree": 0}, "on_each_pair's_order": {"agree": 2, "disagree": 0, "too_close_to_tell": 1}, "mean_difference": -0.064, "mean_absolute_difference_as_percent_of_the_mean_size": 10.9, "mean_absolute_difference_in_changes_between_members_as_percent_of_their_mean_size": 14.6}}}, {"quantity": "Ehrlich–Schwoebel barrier, by exchange, in eV", "methods_and_checks": ["Plane-wave PAW in the DFT code. Sites and paths were searched on a learned potential that was corrected to each member's first method, and were converged in every semilocal one, while any hybrid's values are single points. The steps lie only four to six rows apart, and wider terraces weren't tried. That, the slab's thinness and its k-mesh can each move a small value by a large part of itself. An Ehrlich–Schwoebel barrier is the descent's saddle less that of the terrace's hop. Against 5 measured barriers along steps, r²SCAN+rVV10's median error is 35% (0.27 eV), and against 10 measured Ehrlich–Schwoebel barriers it is 0.15 eV (120% of their mean size), with 0.68 eV the worst. PBEsol's are 39% and 136%, and RPBE's 30% and 98%. Always guessing the median measured value would err by 18% and 0.05 eV (44%), so both miss our marks. It was noticed afterwards that one measured descent probably counts from a trap at the step's brink. Counted so, r²SCAN+rVV10's median error falls to 0.10 eV (85%), which still misses. Real steps have kinks, at which descent can be easier."], "members": [{"member": "a B step (with a triangular microfacet) of Pd(111)", "note": "Its own record lists a doubt, and the adatom is only metastable on the surface.", "PBEsol": 0.001, "r²SCAN+rVV10": 0.009, "RPBE": -0.021}, {"member": "a close-packed step of Pd(100)", "note": "Its own record lists a doubt.", "PBEsol": -0.595, "r²SCAN+rVV10": -0.608, "RPBE": -0.621}, {"member": "an A step (with a square microfacet) of Pd(111)", "note": "Its own record lists a doubt, and the adatom is only metastable on the surface.", "PBEsol": 0.084, "r²SCAN+rVV10": 0.098, "RPBE": 0.046}], "agreement": {"margin": 0.02, "all methods": {"on_each_member's_sign": {"agree": 2, "disagree": 0, "too_close_to_tell": 1}, "on_each_pair's_order": {"agree": 3, "disagree": 0}}, "r²SCAN+rVV10 against PBEsol": {"on_each_member's_sign": {"agree": 2, "disagree": 0, "too_close_to_tell": 1}, "on_each_pair's_order": {"agree": 3, "disagree": 0}, "mean_difference": 0.003, "mean_absolute_difference_as_percent_of_the_mean_size": 5.1, "mean_absolute_difference_in_changes_between_members_as_percent_of_their_mean_size": 4.0}, "RPBE against PBEsol": {"on_each_member's_sign": {"agree": 2, "disagree": 0, "too_close_to_tell": 1}, "on_each_pair's_order": {"agree": 3, "disagree": 0}, "mean_difference": -0.0287, "mean_absolute_difference_as_percent_of_the_mean_size": 12.6, "mean_absolute_difference_in_changes_between_members_as_percent_of_their_mean_size": 2.4}}}, {"quantity": "energy at the step's foot, from the terrace, in eV", "methods_and_checks": ["Plane-wave PAW in the DFT code. Sites and paths were searched on a learned potential that was corrected to each member's first method, and were converged in every semilocal one, while any hybrid's values are single points. The steps lie only four to six rows apart, and wider terraces weren't tried. That, the slab's thinness and its k-mesh can each move a small value by a large part of itself. It is negative where the step's foot binds the adatom more strongly than the terrace does. It wasn't checked against measurements."], "members": [{"member": "a B step (with a triangular microfacet) of Pd(111)", "note": "Its own record lists a doubt, and the adatom is only metastable on the surface.", "PBEsol": -0.906, "r²SCAN+rVV10": -0.973, "RPBE": -0.774}, {"member": "a close-packed step of Pd(100)", "note": "Its own record lists a doubt.", "PBEsol": -0.4, "r²SCAN+rVV10": -0.365, "RPBE": -0.315}, {"member": "an A step (with a square microfacet) of Pd(111)", "note": "Its own record lists a doubt, and the adatom is only metastable on the surface.", "PBEsol": -1.019, "r²SCAN+rVV10": -1.013, "RPBE": -0.865}], "agreement": {"margin": 0.02, "all methods": {"on_each_member's_sign": {"agree": 3, "disagree": 0}, "on_each_pair's_order": {"agree": 3, "disagree": 0}}, "r²SCAN+rVV10 against PBEsol": {"on_each_member's_sign": {"agree": 3, "disagree": 0}, "on_each_pair's_order": {"agree": 3, "disagree": 0}, "mean_difference": -0.00867, "mean_absolute_difference_as_percent_of_the_mean_size": 4.6, "mean_absolute_difference_in_changes_between_members_as_percent_of_their_mean_size": 16.5}, "RPBE against PBEsol": {"on_each_member's_sign": {"agree": 3, "disagree": 0}, "on_each_pair's_order": {"agree": 3, "disagree": 0}, "mean_difference": 0.124, "mean_absolute_difference_as_percent_of_the_mean_size": 16.0, "mean_absolute_difference_in_changes_between_members_as_percent_of_their_mean_size": 11.1}}}, {"quantity": "adsorption energy at the step's foot, in eV", "methods_and_checks": ["Plane-wave PAW in the DFT code. Sites and paths were searched on a learned potential that was corrected to each member's first method, and were converged in every semilocal one, while any hybrid's values are single points. The steps lie only four to six rows apart, and wider terraces weren't tried. That, the slab's thinness and its k-mesh can each move a small value by a large part of itself. An adsorption energy is from the clean slab and the free atom, and is negative where the atom binds. Against 26 measured adsorption energies of metal atoms, nearly all on metals, r²SCAN+rVV10's median error is 26% (0.53 eV; always guessing the measured median gives 15%), and it binds too strongly in 21. That misses our mark of 10%."], "members": [{"member": "a B step (with a triangular microfacet) of Pd(111)", "note": "Its own record lists a doubt, and the adatom is only metastable on the surface.", "PBEsol": -5.429, "r²SCAN+rVV10": -5.07, "RPBE": -4.179}, {"member": "a close-packed step of Pd(100)", "note": "Its own record lists a doubt.", "PBEsol": -5.581, "r²SCAN+rVV10": -5.188, "RPBE": -4.326}, {"member": "an A step (with a square microfacet) of Pd(111)", "note": "Its own record lists a doubt, and the adatom is only metastable on the surface.", "PBEsol": -5.555, "r²SCAN+rVV10": -5.152, "RPBE": -4.297}], "agreement": {"margin": 0.02, "all methods": {"on_each_member's_sign": {"agree": 3, "disagree": 0}, "on_each_pair's_order": {"agree": 3, "disagree": 0}}, "r²SCAN+rVV10 against PBEsol": {"on_each_member's_sign": {"agree": 3, "disagree": 0}, "on_each_pair's_order": {"agree": 3, "disagree": 0}, "mean_difference": 0.385, "mean_absolute_difference_as_percent_of_the_mean_size": 7.0, "mean_absolute_difference_in_changes_between_members_as_percent_of_their_mean_size": 28.9}, "RPBE against PBEsol": {"on_each_member's_sign": {"agree": 3, "disagree": 0}, "on_each_pair's_order": {"agree": 3, "disagree": 0}, "mean_difference": 1.25, "mean_absolute_difference_as_percent_of_the_mean_size": 22.7, "mean_absolute_difference_in_changes_between_members_as_percent_of_their_mean_size": 5.3}}}]}